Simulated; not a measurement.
{"formula": "CrNbTe4", "space_group": "P2/m", "property": "electric field gradients and quadrupole couplings", "method": {"name": "r²SCAN+rVV10", "program": "dft", "known_error": "In our tests on 74 crystals, none a known magnet or with a U, 83 quadrupole couplings lay typically 10% from the measured ones, but small ones can be far off, and in four salts with nearly degenerate d orbitals Fe's Mössbauer splittings were mostly 1.6 to 3 times too large."}, "notes": ["The gradients are for atoms at rest. Vzz is the tensor's principal value of largest size. A coupling is the size of eQVzz/h, for the isotope's tabulated quadrupole moment Q (Stone, IAEA, INDC(NDS)-0833, 2021). A site's number counts its element's sites in the structure's order.", "Spin–orbit coupling is left out, which can move the gradients at and beside Te. In our tests it moved some heavy elements' by next to nothing, and Bi's in Bi₂Se₃ by over half.", "The gradients are those of the magnetic state, whose order, uneven filling of the orbitals or slight distortion can give a site a gradient or an asymmetry that the structure's symmetry forbids. Where it makes a site's atoms differ, the largest is given. An NQR line leaves out the hyperfine field of that order, which would split it.", "The remaining notes are on the crystal's structure and ground state.", "r²SCAN+rVV10 can give a metal moments that are too large, or that the real one lacks, and can choose the wrong order."], "caution": "Some of these results are doubtful; see the notes after them.", "structure": {"cell": {"a": 6.457, "b": 3.751, "c": 6.807, "beta": 90.21}, "sites": [["Cr", "1a", 0, 0, 0], ["Nb", "1e", 0.5, 0.5, 0], ["Te", "2m", 0.3233, 0, 0.7423], ["Te", "2n", 0.1596, 0.5, 0.2476]], "relaxed_in": "r²SCAN+rVV10", "starting_structure": "a calculated one from the Alexandria database"}, "values": {"sites": {"Cr": {"Vzz_1e21_V_per_m2": 2.39, "asymmetry": 0.87, "isotope": "53Cr", "quadrupole_coupling_size_MHz": 8.66, "highest_NQR_line_MHz": 4.84}, "Nb": {"Vzz_1e21_V_per_m2": -6.6, "asymmetry": 0.34, "Vzz_axis": "at 61° to its shortest bond (to Te)", "isotope": "93Nb", "quadrupole_coupling_size_MHz": 51.0, "highest_NQR_line_MHz": 8.43}, "Te1": {"Vzz_1e21_V_per_m2": -17.4, "asymmetry": 0.24}, "Te2": {"Vzz_1e21_V_per_m2": -15.9, "asymmetry": 0.43}}}, "ground_state": {"method": "r²SCAN+rVV10", "program": "dft", "energy_above_hull_meV_per_atom": 50, "magnetic_order": "antiferromagnetic"}, "notes_on_the_results": {"notes": ["By Löwdin's projections, Nb's d orbitals hold 4.17 electrons, and dxy + dx²−y² − (dxz + dyz)/2 − dz² is −0.13, with z along the axis of Vzz. These counts move charge from anions to cations, so they compare only between sites with like neighbours, and to about 0.03 electron. A positive imbalance makes Vzz more positive, but uneven p orbitals, which aren't counted, often outweigh it.", "At Cr, Te1 and Te2, a coarser mesh of k-points may change the gradient by up to a quarter, or by 0.04 × 10²¹ V/m² where it is small.", "Where the asymmetry is near 1, Vzz's sign and axis say little.", "The remaining notes are on the crystal's structure and ground state.", "Spin–orbit coupling takes the ground state's density of states at the Fermi level from 0.23 to 0.29 per eV per atom."]}, "run_times": {"this_property": ["r²SCAN+rVV10 single point with electric field gradients, 2 runs (12 atoms, spin-polarised): 35 s (264 k-points) and 62 s (550 k-points) on 16 vCPUs (AMD EPYC).", "r²SCAN+rVV10 single point (12 atoms, 256 k-points, spin-polarised): 41 s on 16 vCPUs (AMD EPYC).", "Together these used 37 vCPU-minutes."]}}